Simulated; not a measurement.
{"formula": "UO2", "space_group": "Fm-3m", "property": "the elastic constants, and the bulk, shear and Young's moduli", "method": {"name": "small strains, starting from the crystal as relaxed in rVV10", "program": "VASP 6.6.1", "run_in": "rVV10", "as_run": ["VASP strained the relaxed crystal, in rVV10."], "in_general": "The cell is strained slightly along each independent direction, its atoms are relaxed, and the elastic constants are read from the stresses, in the ground state's own method and magnetic order. The moduli are Hill's means for a dense polycrystal at 0 K. They say how a perfect crystal gives at first, and nothing of when it yields or breaks. Our DFT code, VASP or ABINIT gives the forces and stresses, and our own scripts fit the constants to them. Outside our DFT code they also relax the atoms, and they correct VASP's stress for its cutoff.", "caveats": ["The ground state's runs didn't search the filling of the open d or f shell, so a state of lower energy, perhaps with a gap, may have been missed."]}, "notes": ["VASP strained the relaxed crystal, in rVV10."], "values": {"bulk_modulus_in_GPa": null, "shear_modulus_in_GPa": null, "Young's_modulus_in_GPa": null}, "structure": {"cell": {"a": 5.484}, "sites": [["U", "4a", 0, 0, 0], ["O", "8c", 0.25, 0.25, 0.25]], "relaxed_in": "rVV10", "starting_structure": "a measured one from the Crystallography Open Database"}, "notes_on_the_results": {"notes": ["Stiffness: no result. A strained cell's calculation didn't finish."]}, "run_times": {"this_calculation": ["The learned potential PET-OMat, finite-difference Hessian to precondition DFT's relaxation, 3 runs (12 atoms): 9 to 10 s each on 4 vCPUs (AMD EPYC), summing to 28 s.", "VASP, rVV10 relaxation in a fixed cell for the elastic constants, 2 runs (12 atoms, 15×15×15 k-mesh, spin-polarised, 3 steps): 5.2 to 5.7 h each on 16 vCPUs (AMD EPYC).", "VASP, rVV10 relaxation in a fixed cell for the elastic constants, unfinished (12 atoms, 15×15×15 k-mesh, spin-polarised): 6.0 h on 16 vCPUs (AMD EPYC).", "Together these used 271 vCPU-hours."]}}